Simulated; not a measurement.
{"material": "amorphous Zn₇₁Si₂₉ oxide", "family": "amorphous oxide semiconductors", "design": {"base": "Zn", "second": "Si", "second_percent": 29, "third": null, "third_percent": 0, "fourth": null, "fourth_percent": 0}, "nominal_atomic_percent": {"O": 56.33, "Si": 12.66, "Zn": 31.0}, "method": "One cell of this glass, which learned potentials quenched from the melt and DFT then relaxed. One cell's values scatter about the glass's. Springs kept the hot anions from pairing. So fast a quench leaves more disorder than a real glass has, and the composition may really crystallise or unmix. VASP then calculated the cells in r²SCAN+rVV10 at one k-point, without spin. A cell counts as relaxed if no force is over 0.15 eV/Å. A learned potential proposes how the ions follow a strain or a field, and directions in which it slides are pinned. That can leave one cell's modulus a fifth too high. The moduli are Voigt's averages, an upper bound. Neighbours are counted within 1.32 times the cation's usual distance to its three nearest anions, and their means are over the cations. The mean bond length averages each kind of bond's median. The formation energy is from the elements' crystals and molecules, whose runs had their own cutoff and k-meshes, with no correction. The electrons' responses are plain r²SCAN's. The spectrum is of independent electrons on a finer mesh, with the empty bands raised by HSE06's shift. Tauc's line is fitted where α is 30,000 to 200,000 per cm, and no gap is given where it ends well below the cells' lowest transitions. The index is at 633 nm, from ε∞ in a finite field, with that spectrum's dispersion.", "check_against_measurements": {"summary": "Against measurements on dense films and bulk glasses of oxides and oxynitrides, this method's mean error, and its root-mean-square error in a change, were: density 1% low and 5% (45 cases); Young's modulus 18% low and 21% (29 cases); index 1% high and 3% (34 cases); dielectric constant κ 3% low and 37% (76 cases); Tauc gap 13% low and 23% (31 cases, and 1 with no value). Over amorphous materials of all sorts, they were 1% high and 2% for 50 bond lengths, and 1% high and 13% for 53 coordination numbers. No formation energy or thermal conductivity was compared.", "properties": {"density": {"bar": "met", "least_change_taken_as_resolved": "12%"}, "Young's modulus": {"bar": "missed, with an error in a change of 21% (23% among films), against a bar of 11% and 64% for predicting no change", "least_change_taken_as_resolved": "26%"}, "refractive index": {"bar": "missed, with an error in a change of 4.1% among films, against a bar of 3.5% and 19% for predicting no change", "least_change_taken_as_resolved": "7%"}, "dielectric constant κ": {"bar": "missed, with an error in a change of 37% (45% among films), against a bar of 15% and 90% for predicting no change", "least_change_taken_as_resolved": "57%"}, "mean bond length": {"bar": "missed, with an error in a change of 2.7% among films, against a bar of 2% and 22% for predicting no change", "least_change_taken_as_resolved": "4%"}, "mean coordination number": {"bar": "missed, with an error in a change of 13% (15% among films), against a bar of 10% and 69% for predicting no change", "least_change_taken_as_resolved": "17%"}}}, "atoms_in_the_cell": {"O": 58, "Si": 13, "Zn": 32}, "density_g_per_cm3": 4.6, "youngs_modulus_gpa": 98.192, "mean_coordination": 4.133, "mean_bond_length_angstrom": 1.89, "formation_energy_ev_per_atom": -2.125, "bulk_modulus_gpa": 95.309, "shear_modulus_gpa": 36.962, "failures": [], "structure_from_the_learned_potential": {"cubic_cell_side_angstrom": 10.741, "positions_angstrom": {"O": [[7.624, 4.421, 2.246], [8.023, 9.097, 9.806], [9.816, 5.68, 10.584], [1.17, 2.907, 4.83], [9.589, 0.88, 8.802], [3.1, 7.612, 4.091], [4.334, 2.471, 6.002], [2.966, 5.037, 3.656], [1.214, 6.218, 5.115], [7.545, 6.527, 5.915], [9.597, 7.466, 8.035], [6.031, 6.781, 3.721], [0.676, 9.448, 7.992], [6.725, 0.854, 4.471], [10.138, 0.823, 0.713], [3.498, 4.116, 0.435], [6.971, 8.932, 4.851], [5.295, 3.183, 2.768], [0.194, 4.354, 2.621], [5.134, 10.302, 6.109], [1.2, 6.879, 8.499], [1.591, 10.17, 2.383], [1.962, 6.139, 0.974], [9.096, 4.406, 5.294], [8.472, 9.974, 6.951], [0.136, 8.635, 10.328], [7.194, 6.587, 10.444], [0.737, 9.315, 5.44], [2.158, 0.637, 10.078], [2.5, 4.428, 8.478], [9.441, 9.763, 3.433], [10.681, 4.583, 7.61], [1.86, 2.339, 2.308], [3.356, 8.517, 1.238], [8.705, 7.235, 3.799], [2.336, 0.228, 6.826], [3.943, 6.516, 9.837], [9.485, 1.351, 6.184], [1.131, 2.386, 7.544], [7.447, 0.939, 1.519], [7.194, 1.537, 7.742], [5.047, 9.87, 3.321], [0.489, 3.307, 9.943], [4.676, 6.101, 1.586], [3.679, 5.82, 6.206], [6.005, 7.786, 8.06], [6.096, 8.68, 0.845], [9.942, 2.181, 3.285], [4.389, 0.546, 0.718], [7.953, 4.722, 7.704], [0.252, 7.717, 2.607], [6.463, 4.14, 5.502], [5.403, 4.338, 8.476], [4.404, 1.638, 8.978], [7.816, 3.255, 10.461], [8.631, 8.234, 1.402], [4.201, 9.802, 9.192], [2.863, 8.329, 6.912]], "Si": [[7.761, 4.907, 6.098], [9.451, 8.263, 2.793], [3.791, 0.45, 9.927], [7.488, 8.104, 0.233], [0.676, 2.875, 3.283], [0.195, 8.086, 8.811], [7.257, 7.375, 4.555], [5.948, 10.213, 4.694], [1.058, 3.724, 8.464], [1.761, 9.481, 6.707], [3.517, 5.754, 0.529], [2.847, 6.162, 4.845], [8.618, 0.779, 7.447]], "Zn": [[5.766, 2.484, 4.544], [3.928, 3.455, 9.42], [5.844, 5.092, 2.818], [2.463, 1.995, 6.026], [9.507, 10.155, 10.341], [7.017, 3.237, 8.704], [9.306, 5.58, 8.788], [0.982, 0.703, 8.506], [4.649, 8.923, 7.381], [1.282, 0.866, 1.093], [9.089, 0.674, 2.424], [4.554, 7.759, 2.723], [1.159, 5.972, 3.006], [0.605, 4.798, 0.487], [8.18, 5.094, 0.549], [10.363, 3.067, 6.087], [3.458, 10.29, 2.149], [1.46, 8.296, 0.98], [9.668, 10.234, 5.331], [9.485, 2.286, 10.315], [3.0, 6.415, 8.012], [6.833, 2.702, 1.505], [7.781, 8.448, 7.895], [1.577, 8.851, 3.787], [0.334, 6.301, 6.74], [4.778, 4.288, 6.581], [3.444, 3.5, 2.374], [6.054, 10.487, 1.561], [4.509, 8.374, 10.433], [5.253, 1.177, 7.214], [9.027, 4.033, 3.41], [5.899, 6.138, 8.975]]}}, "structure_relaxed_by_dft": {"cubic_cell_side_angstrom": 10.691, "positions_angstrom": {"O": [[7.536, 4.441, 2.258], [7.926, 9.063, 9.727], [9.805, 5.682, 10.594], [1.178, 2.89, 4.753], [9.537, 0.882, 8.766], [3.07, 7.583, 4.062], [4.327, 2.436, 5.934], [3.026, 5.008, 3.647], [1.228, 6.139, 5.102], [7.56, 6.514, 5.902], [9.549, 7.405, 7.946], [5.991, 6.752, 3.745], [0.675, 9.409, 7.961], [6.783, 0.841, 4.426], [10.102, 0.777, 0.74], [3.61, 4.068, 0.441], [7.019, 8.893, 4.806], [5.265, 3.139, 2.772], [0.137, 4.429, 2.634], [5.147, 10.238, 6.059], [1.192, 6.841, 8.493], [1.716, 10.551, 2.829], [1.974, 6.042, 0.962], [9.104, 4.424, 5.309], [8.435, 9.917, 6.915], [0.069, 8.582, 10.269], [7.161, 6.544, 10.366], [0.668, 9.136, 5.427], [2.126, 0.601, 10.065], [2.492, 4.417, 8.476], [9.399, 9.724, 3.398], [10.632, 4.556, 7.584], [1.755, 2.497, 2.13], [3.187, 8.597, 1.281], [8.694, 7.165, 3.739], [2.313, 0.19, 6.699], [3.927, 6.491, 9.793], [9.459, 1.333, 6.142], [1.168, 2.361, 7.498], [7.426, 0.947, 1.44], [7.154, 1.53, 7.69], [5.081, 9.811, 3.291], [0.479, 3.261, 9.901], [4.659, 6.144, 1.578], [3.705, 5.8, 6.191], [5.959, 7.707, 7.951], [6.02, 8.614, 0.846], [9.837, 2.246, 3.237], [4.386, 0.563, 0.711], [7.918, 4.71, 7.71], [0.284, 7.745, 2.54], [6.474, 4.12, 5.479], [5.38, 4.288, 8.426], [4.352, 1.593, 8.903], [7.798, 3.264, 10.434], [8.564, 8.212, 1.373], [4.157, 9.721, 9.158], [2.835, 8.255, 6.871]], "Si": [[7.754, 4.894, 6.103], [9.414, 8.233, 2.747], [3.756, 0.427, 9.886], [7.416, 8.063, 0.208], [0.63, 2.916, 3.224], [0.171, 8.044, 8.752], [7.258, 7.327, 4.528], [5.985, 10.16, 4.658], [1.059, 3.694, 8.427], [1.726, 9.399, 6.647], [3.541, 5.692, 0.517], [2.866, 6.131, 4.835], [8.579, 0.772, 7.403]], "Zn": [[5.797, 2.458, 4.531], [3.912, 3.401, 9.356], [5.741, 5.072, 2.846], [2.456, 1.937, 5.91], [9.402, 10.113, 10.304], [6.994, 3.204, 8.684], [9.284, 5.531, 8.804], [0.965, 0.694, 8.48], [4.609, 8.875, 7.336], [1.28, 0.79, 1.163], [9.012, 0.697, 2.449], [4.532, 7.777, 2.724], [1.168, 5.994, 3.029], [0.584, 4.686, 0.551], [8.153, 5.097, 0.588], [10.348, 3.035, 6.048], [3.463, 10.36, 2.217], [1.416, 8.023, 0.829], [9.627, 10.153, 5.302], [9.439, 2.25, 10.308], [2.98, 6.38, 7.972], [6.78, 2.709, 1.494], [7.722, 8.375, 7.804], [1.601, 8.892, 3.74], [0.266, 6.282, 6.682], [4.763, 4.243, 6.535], [3.424, 3.442, 2.373], [6.051, 10.435, 1.513], [4.391, 8.329, 10.448], [5.228, 1.154, 7.169], [8.944, 4.118, 3.428], [5.879, 6.084, 8.899]]}}, "run_times": ["melt and quench on the learned potential PET-MAD-S 1.6 (with VASP's single points, to correct its pressure), 6 runs (101 to 103 atoms): 2,449 to 3,137 s each on 16 vCPUs (AMD EPYC, Intel Xeon).", "r²SCAN+rVV10 relaxation in VASP, 6 runs (101 to 103 atoms): 997 to 2,183 s each on 16 vCPUs (AMD EPYC).", "r²SCAN response to a field in VASP, 4 runs (101 to 103 atoms): 1,004 to 3,305 s each on 16 vCPUs (AMD EPYC, Intel Xeon).", "r²SCAN+rVV10 force constants in VASP, 4 runs (101 to 103 atoms): 1,480 to 1,809 s each on 16 vCPUs (AMD EPYC).", "r²SCAN+rVV10 elastic constants in VASP, 6 runs (101 to 103 atoms): 1,892 to 3,155 s each on 16 vCPUs (AMD EPYC, Intel Xeon).", "HSE06 levels in VASP, 4 runs (101 to 103 atoms): 186 to 392 s each on 16 vCPUs (AMD EPYC, Intel Xeon).", "r²SCAN optical spectrum in VASP, 4 runs (101 to 103 atoms): 1,092 to 2,628 s each on 16 vCPUs (AMD EPYC, Intel Xeon)."]}